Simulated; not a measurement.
{"formula": "Rb2AlNp3O12", "space_group": "C2/m", "property": "relaxed structure and formation energy", "method": {"name": "r²SCAN+U (U = 1 eV on Np)", "program": "dft", "known_error": "On 18 oxides and halides of Np and Pu in our tests, each left out of the fit of its elements' energies, it missed measured formation enthalpies by 0.04 eV per atom on average, but, partly against estimated enthalpies, it put some halides 0.05 to 0.27 too low."}, "notes": ["A learned potential took the relaxation's first steps, and DFT finished it. No distortion of lower symmetry was looked for, except any that an order of spins or orbitals brings, so the crystal may be unstable against one.", "The values with spin–orbit coupling rest on a further run, with no atom moved and the spins started along c. All the others leave it out.", "The hull is built from a list of measured and predicted phases of these elements, in the same method. Most of those were relaxed by a learned potential and then loosely by DFT, which in a few left the potential's cell as it was.", "The energies of the metals with a U, and of O₂, F₂ and Cl₂, each have a shift that is fitted to measured formation enthalpies.", "A label such as Np1 counts that element's sites, in the structure's order.", "The formation energy is relative to bcc Rb, fcc Al, Np's fitted energy and O₂'s fitted energy.", "Our list of phases has no other structure of this formula, so none was compared.", "The moments on neptunium are the spins alone, without the orbital moment, which opposes the spin and is usually as large or larger. The real moments on neptunium, and their order, may be quite different, or they may vanish.", "Neptunium has no stable isotope, so this crystal is radioactive.", "The formation energy isn't corrected for spin–orbit coupling.", "In our tests on NpO₂ and PuO₂, the gap in r²SCAN+U was 0.9 to 1.4 eV too narrow (against the measured gaps in McCleskey et al., J. Appl. Phys. 113, 013515, 2013).", "With spin–orbit coupling a gap in r²SCAN+U is usually too narrow, so it needn't be nearer the real one than the gap without.", "r²SCAN+U can choose the wrong magnetic order, or give one to a crystal that really has none.", "With a U, an order of the f orbitals can distort a crystal far more than it really does."], "caution": "Some of these results are doubtful; see the notes after them.", "structure": {"cell": {"a": 12.193, "b": 7.754, "c": 7.291, "beta": 119.87}, "sites": [["Rb", "4i", 0.3765, 0, 0.6411], ["Al", "2a", 0, 0, 0], ["Np", "2c", 0, 0, 0.5], ["Np", "4e", 0.25, 0.25, 0], ["O", "4i", 0.0531, 0, 0.2935], ["O", "4i", 0.3289, 0, 0.0614], ["O", "8j", 0.1203, 0.1755, 0.0562], ["O", "8j", 0.1302, 0.1893, 0.6664]], "relaxed_in": "r²SCAN+U (U = 1 eV on Np)", "before_relaxation": {"source": "a calculated one from the Alexandria database", "space_group": "R-3m", "cell": {"a": 7.831, "c": 17.336}, "sites": [["Rb", "6c", 0, 0, 0.372], ["Al", "3a", 0, 0, 0], ["Np", "9d", 0.5, 0, 0.5], ["O", "18h", 0.117, 0.883, 0.938], ["O", "18h", 0.1293, 0.8707, 0.1968]]}}, "values": {"formation_energy_eV_per_atom": -2.758, "energy_above_hull_meV_per_atom": 58, "band_gap_eV": 1.45, "gap_is_direct": true, "least_direct_gap_eV": 1.45, "density_g_per_cm3": 6.12, "volume_Å3_per_atom": 16.6, "magnetic_order": "antiferromagnetic", "kind_of_order_is_decided_in_this_method": true, "net_moment_μB_per_formula_unit": 0.0, "band_gap_with_spin_orbit_eV": 1.05, "dimensions_of_bonding": 3, "is_polar": false, "nearest_neighbours_Å": {"Al–O": 1.89, "Np–O": 1.91, "Rb–O": 3.14}, "neighbours": {"Rb": "9 O at 3.14 to 3.47 Å [6 more O at 3.85 to 3.95 Å]", "Al": "6 O (4 at 1.89 and 2 at 1.90 Å) [AlO₆ octahedron]", "Np1": "6 O (2 at 1.91 and 4 at 2.06 Å) [NpO₆ octahedron]", "Np2": "6 O (2 at 1.91, 2 at 2.11 and 2 at 2.18 Å) [NpO₆ octahedron, uneven bonds]", "O1 and O3": "1 Al at 1.89 to 1.90 Å, 1 Np at 1.91 Å and 1 Rb at 3.33 to 3.47 Å", "O2 and O4": "2 Np at 2.06 to 2.18 Å (133 to 135° apart) and 2 Rb at 3.14 to 3.43 Å"}, "shortest_distances_of_other_pairs_Å": {"Al–Np": 3.61, "Np–Np": 3.88}, "lowest_mixture_of_other_formulas": [{"formula": "Rb2Np2O7", "space_group": "Imma", "share_of_atoms": 0.611, "formation_energy_eV_per_atom": -2.801, "structure_is_by_analogy": true}, {"formula": "NpO3", "space_group": "I4/mcm", "share_of_atoms": 0.222, "formation_energy_eV_per_atom": -2.846, "structure_is_by_analogy": true}, {"formula": "Al2O3", "space_group": "R-3c", "share_of_atoms": 0.139, "formation_energy_eV_per_atom": -3.397, "structure_is_from": "the Materials Project"}, {"formula": "O2", "share_of_atoms": 0.028}], "energy_above_that_mixture_meV_per_atom": 58}, "notes_on_the_results": {"notes": ["The crystal's relaxation began in space group R-3m with 18 atoms in the primitive cell, and didn't keep that symmetry.", "Through its 6 O, Al shares corners with 6 Np. Through its 6 O, each Np shares corners with 2 Al and 4 Np (Np–O–Np 133 to 135°). That count leaves out Rb.", "Occupations of the f shells' natural orbitals, out of 1 for each spin, with U = 1 eV on Np: Np1, 0.47, 0.35, 0.34, 0.23, 0.21, 0.19, 0.00 in both spins; Np2, majority 1.00, 0.48, 0.32, 0.26, 0.16, 0.15, 0.10 and minority 0.40, 0.23, 0.20, 0.15, 0.14, 0.10, 0.00. These 5f orbitals are found without spin–orbit coupling, which would mix them, so the real states are combinations of them.", "The electrons with a U may settle in several states, and this is the lowest that a search found in this cell. The orbitals with a U have less symmetry than the starting structure, and the atoms were free to follow.", "The band gap is direct, at Γ. The conduction bands are as low at the zone-boundary point k = (0.5, 0.5, −0.5), to within 0.01 eV. Here k is in the reciprocal axes of the conventional cell."]}, "run_times": {"relaxation_and_ground_state": ["The learned potential PET-OMat, first guess at the structure, which DFT may not use (18 atoms): 9 s on 4 vCPUs (AMD EPYC).", "r²SCAN+U single point, 13 runs (18 atoms): from 40 s (24 k-points, spin-polarised, light settings) to 1.7 min (36 k-points, spin-polarised) on 4 vCPUs (Intel Xeon), summing to 16 min.", "r²SCAN+U single point, 11 runs (spin-polarised): from 15 s (36 atoms, 15 k-points, light settings) to 69 s (18 atoms, 5×5×5 k-mesh) on 16 vCPUs, summing to 8.1 min.", "r²SCAN+U search for the lowest filling of the orbitals, 3 runs (18 atoms, 2×2×2 k-mesh, spin-polarised, light settings): 58 s to 8.0 min each on 4 vCPUs (Intel Xeon), summing to 13 min.", "r²SCAN+U relaxation, 2 runs (18 atoms, spin-polarised): 67 s (36 k-points, 8 steps) and 3.4 min (4×4×4 k-mesh, 9 steps) on 16 vCPUs.", "r²SCAN+U single point with band energies, 3 runs (18 atoms, spin-polarised): from 41 s (24 k-points, bands at 14 k-points) to 2.1 min (5×5×5 k-mesh, bands at 160 k-points) on 16 vCPUs (Intel Xeon), summing to 3.8 min.", "r²SCAN+U+SOC single point with band energies, 2 runs (18 atoms, 24 k-points): 83 s (bands at 14 k-points) and 3.8 min (with a search for the band edges over many further k-points) on 16 vCPUs.", "Together these used 7.7 vCPU-hours."]}}